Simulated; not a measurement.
{"formula": "Cu2CrO4", "space_group": "I4_1/amd", "property": "relaxed structure and formation energy", "method": {"name": "r²SCAN+U (U = 3 eV on Cu and 1 eV on Cr)", "program": "dft", "known_error": "On oxides, oxysalts and halides of mono- and divalent Cu in our tests, each left out of the fit of its elements' energies, it missed measured formation enthalpies by 0.02 eV per atom on average. Its competing phases and elements may have used any of our builds. Put on one zero, their energies agreed within 0.13 meV per atom in nine of ten, but about one magnetic run in fifty ended in another state."}, "notes": ["A learned potential took the relaxation's first steps, and DFT finished it. No distortion of lower symmetry was looked for, except any that an order of spins or orbitals brings, so the crystal may be unstable against one.", "The hull is built from a list of measured and predicted phases of these elements, in the same method. Most of those were relaxed by a learned potential and then loosely by DFT, which in a few left the potential's cell as it was.", "The energies of the metals with a U, and of O₂, F₂ and Cl₂, each have a shift that is fitted to measured formation enthalpies.", "The formation energy is relative to Cu's fitted energy, Cr's fitted energy and O₂'s fitted energy.", "In our tests on ten oxides and oxychlorides of divalent Cu, the gap in r²SCAN with a U missed measured ones by 0.4 eV on average, and was from 1.0 too narrow to 0.4 too wide.", "r²SCAN+U can choose the wrong magnetic order, or give one to a crystal that really has none.", "With a U, an order of the d orbitals can distort a crystal far more than it really does."], "caution": "Some of these results are doubtful; see the notes after them.", "values": {"formation_energy_eV_per_atom": -1.258, "energy_above_hull_meV_per_atom": 97, "band_gap_eV": 0.06, "gap_is_direct": false, "least_direct_gap_eV": 0.14, "density_g_per_cm3": 5.45, "volume_Å3_per_atom": 10.59, "magnetic_order": "ferrimagnetic", "kind_of_order_is_decided_in_this_method": true, "net_moment_μB_per_formula_unit": 0.0, "dimensions_of_bonding": 3, "is_polar": false, "nearest_neighbours_Å": {"Cr–O": 1.77, "Cu–O": 1.96}, "neighbours": {"Cu": "6 O (4 at 1.96 and 2 at 2.50 Å) [CuO₆ octahedron, uneven bonds, angles 87 to 93°]", "Cr": "4 O at 1.77 Å [CrO₄ tetrahedron]", "O": "1 Cr at 1.77 Å and 3 Cu (2 at 1.96 and 1 at 2.50 Å)"}, "shortest_distances_of_other_pairs_Å": {"Cu–Cu": 2.8, "Cu–Cr": 3.34, "Cr–Cr": 3.67}, "lowest_mixture_of_other_formulas": [{"formula": "CuO", "space_group": "C2/c", "share_of_atoms": 0.571, "formation_energy_eV_per_atom": -0.813, "structure_is_from": "the Materials Project"}, {"formula": "CrO2", "space_group": "P4_2/mnm", "share_of_atoms": 0.429, "formation_energy_eV_per_atom": -2.077, "structure_is_from": "the Materials Project"}], "energy_above_that_mixture_meV_per_atom": 97}, "structure": {"origin_choice": 2, "cell": {"a": 5.591, "c": 9.481}, "sites": [["Cu", "8c", 0, 0, 0], ["Cr", "4b", 0, 0.25, 0.375], ["O", "16h", 0, 0.0057, 0.7359]], "relaxed_in": "r²SCAN+U (U = 3 eV on Cu and 1 eV on Cr)", "before_relaxation": {"source": "a calculated one from the Open Quantum Materials Database", "space_group": "Fd-3m", "origin_choice": 2, "cell": {"a": 8.272}, "sites": [["Cu", "16c", 0, 0, 0], ["Cr", "8b", 0.375, 0.375, 0.375], ["O", "32e", 0.2483, 0.2483, 0.2483]]}}, "notes_on_the_results": {"notes": ["The crystal's relaxation moved far from the starting structure.", "The crystal's relaxation began in space group Fd-3m with 14 atoms in the primitive cell, and didn't keep that symmetry.", "Through its 6 O, Cu shares edges with 6 Cu, and corners with 6 Cr. Through its 4 O, Cr shares corners with 12 Cu.", "Another structure of this formula, one built by analogy in space group Pnma, lies 50 meV per atom above the crystal.", "Occupations of the d shells' natural orbitals, out of 1 for each spin, with U = 1 eV on Cr and 3 eV on Cu: Cu, majority 1.00 × 3, 0.99, 0.98 and minority 1.00 × 2, 0.99, 0.98, 0.39; Cr, majority 0.95, 0.93, 0.39, 0.33 × 2 and minority 0.30 × 3, 0.21, 0.19.", "The electrons with a U may settle in several states, and this is the lowest that a search found in this cell. The orbitals with a U have less symmetry than the starting structure, and the atoms were free to follow.", "The band gap is indirect, from Γ to a point near k = (0.27, 0.27, 0). Both edges of the gap belong to the spin of the negative moments. The least direct gap within one spin lies at Γ. Here k is in the reciprocal axes of the conventional cell."]}, "run_times": {"relaxation_and_ground_state": ["The learned potential PET-OMat, first guess at the structure, which DFT may not use (14 atoms): 9 s on 4 vCPUs (AMD EPYC).", "r²SCAN+U single point, 2 runs (14 atoms, 4×4×4 k-mesh, spin-polarised): 18 to 72 s each on 4 vCPUs (AMD EPYC).", "r²SCAN+U search for the lowest filling of the orbitals, 3 runs (14 atoms, 16 k-points, spin-polarised, light settings): 8 to 98 s each on 4 vCPUs (AMD EPYC), summing to 2.3 min.", "r²SCAN+U single point, 28 runs (14 atoms): from 7 s (75 k-points, spin-polarised) to 74 s (4×4×4 k-mesh, spin-polarised) on 4 vCPUs (AMD EPYC), summing to 11 min.", "r²SCAN+U single point, 12 runs (spin-polarised): from 17 s (14 atoms, 200 k-points, light settings) to 44 s (28 atoms, 108 k-points, light settings) on 16 vCPUs (AMD EPYC), summing to 5.4 min.", "r²SCAN+U relaxation, 5 runs (14 atoms): from 9 s (7×7×7 k-mesh, 2 steps) to 29 s (7×7×7 k-mesh, spin-polarised, 10 steps) on 16 vCPUs (AMD EPYC), summing to 97 s.", "r²SCAN+U relaxation (14 atoms, 5×5×5 k-mesh, 10 steps): 27 s on 4 vCPUs (AMD EPYC).", "r²SCAN+U single point with band energies, 2 runs (14 atoms, 600 k-points, spin-polarised): 19 s (bands at 12 k-points) and 25 s (bands at 153 k-points) on 16 vCPUs (AMD EPYC).", "Together these used 3.1 vCPU-hours."]}}